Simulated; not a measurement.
{"formula": "BiBO3", "space_group": "P2_1/c", "property": "point defect", "of": {"defect": "Eu on Bi's site"}, "method": {"name": "r²SCAN supercell at one k-point, searched from several starting structures in PBEsol, relaxed in VASP, given its energies by single points in our DFT code, corrected for its size, and set against HSE06's band edges", "program": "VASP 6.6.1 for the supercells' structures, with our DFT code for their energies, our DFT code for the band edges and the permittivity, and pydefect 0.10.1 for the correction", "known_error": "Levels of a 4f shell weren't checked against measurement, but in r²SCAN Eu's lay 1.1 and 2.9 eV nearer the valence band, in two crystals, than an empirical model of spectra puts them; formation energies were 0.5 eV off for Schottky and Frenkel pairs, nearly all in halides, and a like calculation of neutral oxygen vacancies was 0.8 eV off. All those tests but the oxygen vacancies' had VASP's energies for the supercells, and not our DFT code's. The cells weren't relaxed again in our DFT code, which would usually change the energies only slightly. A capture's relaxation and emission peak are more sensitive to that."}, "notes": ["Charges from +2 to −2 were calculated, in a supercell of 80 atoms whose images lie 10.1 Å apart. There, at one mean-value k-point, away from Γ, VASP relaxed 18 defect structures with PBEsol, and then, with r²SCAN, the best at each charge that the defect held. A relaxation stops, often at its first step in the second functional, once it is predicted to gain under 4 meV more in the first or 8 meV in the second, and that gain is counted. One that runs out of steps may have up to 50 meV left. The size correction (after Kumagai and Oba) uses a static permittivity of 12 to 24 by axis.", "Where Eu has a partly filled d or f shell, its levels are less sure, since r²SCAN misplaces such a shell. Spin–orbit coupling is left out, though it is strong in the f shell of Eu.", "The remaining notes are on the crystal's structure and ground state.", "With spin–orbit coupling a gap in r²SCAN is usually too narrow, so it needn't be nearer the real one than the gap without."], "values": {"host_band_gap_eV": 4.43, "stable_charges": [0, -1, -2], "transition_levels": [{"charges": "0/-1", "above_valence_band_eV": 2.41, "below_conduction_band_eV": 2.02}, {"charges": "-1/-2", "above_valence_band_eV": 4.01, "below_conduction_band_eV": 0.42}], "formation_energy_with_fermi_level_at_valence_band_top_eV": {"0": 0.61, "-1": 3.02, "-2": 7.03}, "formation_energy_with_fermi_level_in_mid_gap_eV": 0.61, "growth_for_these_energies": {"favours_the_defect": "most", "chemical_potentials_from_elements_at_0_K_eV": {"Eu": -6.47, "Bi": -1.28}, "in_equilibrium_with": ["solid Bi₄O₃(BO₃)₂ from the Materials Project", "solid Bi₃B₅O₁₂ from the Materials Project", "solid EuBO₃ (structure by analogy)"]}, "unpaired_electrons": {"0": 6, "-1": 7, "-2": 8}, "capture_of_a_carrier": {"charge_before": -1, "captures": "hole", "zero_phonon_line_eV": 2.41, "relaxation_energy_eV": null, "mean_phonon_energy_meV": null, "huang_rhys_factor": null, "classical_barrier_to_nonradiative_capture_eV": null, "emission_peak_if_radiative_eV": null, "emission_width_at_300_K_eV": null}}, "structure": {"cell": {"a": 6.616, "b": 5.052, "c": 8.321, "beta": 109.25}, "sites": [["Bi", "4e", 0.2414, 0.2395, 0.1237], ["B", "4e", 0.2895, 0.7472, 0.8878], ["O", "4e", 0.1651, 0.6229, 0.4663], ["O", "4e", 0.2614, 0.0223, 0.363], ["O", "4e", 0.4296, 0.615, 0.3281]], "relaxed_in": "r²SCAN", "starting_structure": "a measured one from the Crystallography Open Database"}, "ground_state": {"method": "r²SCAN", "program": "our DFT code", "energy_above_hull_meV_per_atom": 0, "magnetic_order": "none"}, "notes_on_the_results": {"notes": ["Aligned by the mean electrostatic potential, HSE06's valence-band top lies 0.51 eV below r²SCAN's, and its conduction-band bottom 0.25 eV above r²SCAN's, whose gap is 3.67 eV with the supercell's settings. These values leave out spin–orbit coupling, which narrows the ground state's gap by 0.46 eV. Unless it is said below, a deep level stays put while those edges move, so its depth changes by that edge's shift.", "The formation energies and levels are from single points in our DFT code with r²SCAN, at the same k-point, on the structures that VASP relaxed: the perfect cell's and the defect's at charges of 0, −1 and −2. The elements' energies are our DFT code's too, as the chemical potentials are. The structures, the spins, the orbitals that decide which states count and the relaxation that follows a capture are VASP's. So are r²SCAN's own gap and band edges above, and the energy by which the perfect crystal traps a carrier, which therefore compares only roughly with the energies here. Any other structure's energy is VASP's, plus the two codes' difference at the nearest of those charges.", "At a charge of 0, with six unpaired electrons and 97% of the atoms' spin on one Eu, it has 6 O at 2.27 to 2.49 Å, where Bi had 6 O at 2.17 to 2.61 Å. At a charge of −1, with seven unpaired electrons and 98% of the atoms' spin on one Eu, it has 6 O at 2.41 to 2.53 Å, where Bi had 6 O at 2.17 to 2.61 Å. At a charge of −2, with eight unpaired electrons and 89% of the atoms' spin on one Eu, it has 6 O at 2.41 to 2.55 Å, where Bi had 6 O at 2.17 to 2.61 Å.", "At a charge of −1 the defect can capture a hole from the valence-band top, which frees 2.41 eV. The energy that the atoms then give to phonons is uncertain, since before they move the captured carrier may lie partly in a band, so it isn't given, and nor is what follows from it. Any error in HSE06's gap passes into these energies. Transitions within Eu's own d or f shells weren't calculated.", "O₂ is taken as no richer than at 1000 K and 1 bar, and all else is at 0 K. With the Fermi level less than 1.40 eV below the conduction-band bottom its energy is below zero, so it would form until it had pushed the Fermi level back.", "By this method, the last electron at a charge of −2 is bound hardly more deeply, if at all, than one that traps itself in the perfect crystal, which gains 0.75 eV with its self-interaction avoided. So it may belong or pass to the host, and that charge may not be stable. Each charge's spin was set by Hund's rule. An electron that might trap itself beside it wasn't sought. Only the nearest neighbours are listed, so longer bonds may be left out. In such a compound of Bi, HSE06's gap may be too wide as well as too narrow, and the levels' depths err with it. The edges' error also passes into the formation energies of charged states, and of those with a shallow or localised carrier.", "The remaining notes are on the crystal's structure and ground state.", "Without spin–orbit coupling, a wide gap in r²SCAN of an oxide of Bi is typically within about 10% of the measured edge of absorption."]}, "run_times": {"this_property": ["Our DFT code, r²SCAN single point, 2 runs (20 atoms): 7 s (36 k-points) and 19 s (150 k-points) on 4 vCPUs.", "Our DFT code, HSE06 single point with band energies (20 atoms, 24 k-points, bands at 3 k-points): 1.8 min on 16 vCPUs (Intel Xeon).", "Our DFT code, r²SCAN single point with band energies (20 atoms, 72 k-points, bands at 4 k-points): 21 s on 4 vCPUs (AMD EPYC).", "Our DFT code, r²SCAN DFPT Γ-point phonons, permittivity and Born charges with their ground state (20 atoms, 36 k-points, further k-points of its own for the field's response): 41 s on 16 vCPUs (AMD EPYC).", "pydefect, finite-size charge corrections, 19 runs: 1 to 4 s each on 4 vCPUs, summing to 41 s.", "Our DFT code, r²SCAN single point, 4 runs (80 atoms, 1 k-point): from 26 s to 72 s (spin-polarised, charged cell) on 4 vCPUs (Intel Xeon), summing to 3.7 min.", "Its runs, timed or not, include those on the perfect crystal, and any on an element, but not those behind its hull of competing phases."]}}